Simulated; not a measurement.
{"formula": "TmAc3P2N6", "space_group": "P-3m1", "property": "band gap", "method": {"name": "HSE06, without phonons or spin–orbit coupling, but for the values that name the coupling", "program": "our DFT code", "known_error": "In our tests on six semiconductors with 4f electrons in the core, HSE06's gap was narrower than the measured one, mostly an edge of absorption, by 0.35 eV on average and by up to 0.6."}, "notes": ["Real 4f levels can lie within the gap, and absorb light below it.", "The remaining notes are on the crystal's structure and ground state.", "Tm is calculated as trivalent, with its 4f electrons held in the core, so their moment and levels are left out. Its PAW file is pslibrary's, regenerated with an added f projector that was set by agreement with VASP.", "Tm's empty 4f level may really lie below the conduction band, and narrow the gap.", "The ground state's values with spin–orbit coupling are our DFT code's without it, plus the changes that VASP finds in r²SCAN, since our DFT code can't add it with our PAW files that hold 4f electrons in the core."], "values": {"band_gap_eV": 1.99, "gap_type": "indirect", "valence_top_at": "A", "conduction_bottom_at": "K", "least_direct_gap_eV": 2.2, "least_direct_gap_at": "A", "band_gap_with_spin_orbit_eV": 1.97, "least_direct_gap_with_spin_orbit_eV": 2.18}, "structure": {"cell": {"a": 5.78, "c": 6.762}, "sites": [["Tm", "1a", 0, 0, 0], ["Ac", "1b", 0, 0, 0.5], ["Ac", "2d", "1/3", "2/3", 0.1574], ["P", "2d", "1/3", "2/3", 0.6929], ["N", "6i", 0.1803, 0.8197, 0.7958]], "relaxed_in": "r²SCAN", "starting_structure": "a calculated one from the Alexandria database"}, "ground_state": {"method": "r²SCAN", "program": "our DFT code", "energy_above_hull_meV_per_atom": 0, "band_gap_eV": 1.48, "band_gap_with_spin_orbit_eV": 1.45, "magnetic_order_without_4f_moments": "none"}, "notes_on_the_results": {"notes": ["The gap with spin–orbit coupling is HSE06's, less the 0.02 eV that the coupling takes from the gap in VASP's r²SCAN on this structure. That is only an estimate. The least direct gap with it is estimated in the same way. The coupling can't be added in our DFT code, since our PAW files with 4f electrons in the core are only scalar-relativistic."]}, "run_times": {"this_property": ["Our DFT code, HSE06 single point with band energies (12 atoms, 100 k-points, bands at 4 k-points): 13 min on 16 vCPUs (Intel Xeon)."]}}